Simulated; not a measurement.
{"formula": "LaPd4Al8", "space_group": "I4/mmm", "property": "orbital make-up of the electronic states", "method": {"name": "r²SCAN, with Löwdin's projections of the states", "program": "our DFT code", "known_error": "In our tests on 61 crystals, our DFT code and VASP agreed within 0.05 eV on a centre and 1 point on a share nine times in ten, but another choice of orbitals often changes a share by 10 to 60% of itself, and typically moves a centre by 0.1 eV, or by 0.3 for an early metal's d and 0.7 for a metal's p."}, "notes": ["Our DFT code projects the states on free atoms' orbitals, made orthogonal by Löwdin's method, and our own script averages over energy, so counts and shares are approximate.", "A shell's centre is the mean energy of the middle 80% of its filled states, over all its element's atoms, and its marks are the means around their 10% and 90% points. Its count includes its share of the bonds, so a formally empty shell has one too.", "Energies are from the Fermi level, and states are counted down to −12 eV, or −17 for La 5d and Al 3p. A shell may have gaps between its marks, so its centre is a mean and needn't be a level. Weight in a distant band can pull a mark far out, and the centre too.", "Densities of states are of both spins, and are converged to about 5%, except beside narrow peaks and in dips. Those at the Fermi level are averaged over about 0.1 eV, so beside a steep edge they take in its tail.", "The rest of the states lies in shells that aren't named, such as most elements' outer s, or in no orbital, as between the atoms. Most metals' empty p shells aren't projected on, so their neighbours' counts and shares take in part of that weight.", "The d shell of La is wide enough to take in part of the neighbours' states, so its weight in the filled states and at the Fermi level can be too high.", "The f shell of La is empty in the free atom, so its count is mixed in from other states, and its weight in the filled states and at the Fermi level depends much on the projection."], "values": {"filled_shells": {"La 5d": {"electrons_per_atom": 2.5, "centre_eV": -2.64, "lower_mark_eV": -6.6, "upper_mark_eV": -0.5}, "La 4f": {"electrons_per_atom": 0.2, "centre_eV": -2.24, "lower_mark_eV": -5.3, "upper_mark_eV": -0.3}, "Pd 4d": {"electrons_per_atom": 9.3, "centre_eV": -4.13, "lower_mark_eV": -5.9, "upper_mark_eV": -2.3}, "Al 3p": {"electrons_per_atom": 2.1, "centre_eV": -3.83, "lower_mark_eV": -7.9, "upper_mark_eV": -0.9}}, "states_at_the_fermi_level_per_eV_per_atom": 0.3, "mean_states_per_eV_per_atom_in_ranges_from_the_fermi_level": {"−1.5 to 0 eV": 0.37, "−0.3 to 0 eV": 0.26, "0 to 0.3 eV": 0.33, "0 to 1.5 eV": 0.29}, "shares_at_the_fermi_level_percent": {"Al 3p": 43, "Pd 4d": 22, "La 5d": 18, "La 4f": 2, "the rest": 15}, "states_at_the_fermi_level_per_eV_per_atom_of_its_element": {"La 5d": 0.69, "La 4f": 0.07, "Pd 4d": 0.22, "Al 3p": 0.21}}, "structure": {"cell": {"a": 8.914, "c": 5.4}, "sites": [["La", "2a", 0, 0, 0], ["Pd", "8f", 0.25, 0.25, 0.25], ["Al", "8i", 0.3504, 0, 0], ["Al", "8j", 0.2753, 0.5, 0]], "relaxed_in": "r²SCAN", "starting_structure": "a calculated one from the Alexandria database"}, "ground_state": {"method": "r²SCAN", "program": "our DFT code", "energy_above_hull_meV_per_atom": 37, "magnetic_order": "none"}, "notes_on_the_results": {"notes": ["Within 1.5 eV of the Fermi level the density of states, per eV and atom and averaged over about 0.1 eV, is highest (0.54) at −1.05 eV. Within 1.5 eV of the Fermi level it is lowest (0.24) at +0.75 eV."]}, "run_times": {"this_property": ["Our DFT code, r²SCAN single point with density of states (13 atoms, 8×8×8 k-mesh, 14×14×14 k-mesh for the density of states): 26 s on 16 vCPUs (AMD EPYC)."]}}